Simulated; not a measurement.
{"formula": "Ag4Co2F9", "space_group": "C2/c", "property": "orbital make-up of the electronic states", "method": {"name": "r²SCAN+U (U = 2.3 eV on Co), with Löwdin's projections of the states", "program": "our DFT code", "known_error": "In our tests on eleven compounds of Cr to Ni, VASP's U, which acts on other orbitals than our DFT code's, gave the d states 1 to 9 points more of the valence edge, in one made the lowest empty state another band's, and moved the d states' centre up by up to 0.4 eV and the anion's p down by up to 0.6 in the five where those were compared, while another choice of orbitals often changes a share by 10 to 60% of itself."}, "notes": ["Our DFT code projects the states on free atoms' orbitals, made orthogonal by Löwdin's method, and our own script averages over energy, so counts and shares are approximate.", "A shell's centre is the mean energy of the middle 80% of its filled states, over all its element's atoms, and its marks are the means around their 10% and 90% points. Its count includes its share of the bonds, so a formally empty shell has one too.", "What a shell has below the lowest energy that is counted, as in the 2s bands of N, O and F, is left out, so its count can be short.", "Energies are from the Fermi level, and states are counted down to −12 eV. A shell may have gaps between its marks, so its centre is a mean and needn't be a level. Weight in a distant band can pull a mark far out, and the centre too.", "The U lowers the filled states of the shell that it acts on and raises the empty ones, so these figures depend on its size.", "Densities of states are of both spins, and are converged to about 5%, except beside narrow peaks and in dips. Those at the Fermi level are averaged over about 0.1 eV, so beside a steep edge they take in its tail.", "The rest of the states lies in shells that aren't named, such as most elements' outer s, or in no orbital, as between the atoms. Most metals' empty p shells aren't projected on, so their neighbours' counts and shares take in part of that weight.", "The remaining notes are on the crystal's structure and ground state.", "r²SCAN+U can choose the wrong magnetic order, or give one to a crystal that really has none."], "caution": "The crystal's structure or ground state is in some doubt; see the notes after the results.", "structure": {"cell": {"a": 10.217, "b": 5.782, "c": 14.356, "beta": 91.43}, "sites": [["Ag", "8f", 0.167, 0.0259, 0.1966], ["Ag", "8f", 0.1741, 0.0024, 0.4823], ["Co", "8f", 0, 0.4737, 0.8526], ["F", "4e", 0, 0.2689, 0.25], ["F", "8f", 0.0103, 0.1836, 0.5793], ["F", "8f", 0.1239, 0.3385, 0.7531], ["F", "8f", 0.1486, 0.3593, 0.0974], ["F", "8f", 0.1572, 0.386, 0.4082]], "relaxed_in": "r²SCAN+U (U = 2.3 eV on Co)", "starting_structure": "a calculated one from the Alexandria database"}, "values": {"filled_shells": {"Ag 4d": {"electrons_per_atom": 9.9, "centre_eV": -1.24, "lower_mark_eV": -3.2, "upper_mark_eV": -0.4}, "Co 3d": {"electrons_per_atom": 7.0, "centre_eV": -3.37, "lower_mark_eV": -6.3, "upper_mark_eV": -0.6}, "F 2p": {"electrons_per_atom": 5.7, "centre_eV": -4.14, "lower_mark_eV": -5.8, "upper_mark_eV": -1.7}}, "states_at_the_fermi_level_per_eV_per_atom": 0.41, "mean_states_per_eV_per_atom_in_ranges_from_the_fermi_level": {"−1.5 to 0 eV": 1.63, "−0.3 to 0 eV": 0.59, "0 to 0.3 eV": 0.23, "0 to 1.5 eV": 0.045}, "shares_at_the_fermi_level_percent": {"Co 3d": 39, "Ag 4d": 38, "F 2p": 22, "the rest": 1}, "states_at_the_fermi_level_per_eV_per_atom_of_its_element": {"Ag 4d": 0.58, "Co 3d": 1.2, "F 2p": 0.15}}, "ground_state": {"method": "r²SCAN+U", "program": "our DFT code", "energy_above_hull_meV_per_atom": 56, "magnetic_order": "ferromagnetic", "kind_of_order_is_decided_in_this_method": false}, "notes_on_the_results": {"notes": ["Within 1.5 eV of the Fermi level the density of states, per eV and atom and averaged over about 0.1 eV, is highest (2.56) at −1.15 eV. It stays above half of that from −1.63 to −0.93 eV, which reaches beyond those 1.5 eV. Within 1.5 eV of the Fermi level it is lowest (0.000) at +1.00 eV.", "The remaining notes are on the crystal's structure and ground state.", "The crystal's relaxation began in space group P-1 with 30 atoms in the primitive cell, and ended within 0.03 Å of the higher symmetry of space group C2/c.", "The magnetic order is undecided, since the lowest states are too close to rank with confidence.", "The electrons with a U may settle in several states, and this is the lowest that a search found in this cell.", "The ground state's Fermi level lies about 0.2 eV below a gap of about 1.6 eV, with 2 holes between them for every 30 atoms.", "The crystal comes out as a metal with its U, which suits insulators: a U favours moments, and an order of charges or orbitals that would open a gap can be missed."]}, "run_times": {"this_property": ["Our DFT code, r²SCAN+U single point with density of states (30 atoms, 147 k-points, 845-point k-mesh for the density of states, spin-polarised): 6.9 min on 16 vCPUs (AMD EPYC)."]}}